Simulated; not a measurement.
{"formula": "KLiCeBr5", "space_group": "C2/c", "property": "electric field gradients and quadrupole couplings", "method": {"name": "r²SCAN+U (U = 1 eV on Ce)", "program": "dft", "known_error": "In our tests on 74 crystals, none a known magnet or with a U, 83 quadrupole couplings lay typically 10% from the measured ones, but small ones can be far off, and in four salts with nearly degenerate d orbitals Fe's Mössbauer splittings were mostly 1.6 to 3 times too large."}, "notes": ["The gradients are for atoms at rest. Vzz is the tensor's principal value of largest size. A coupling is the size of eQVzz/h, for the isotope's tabulated quadrupole moment Q (Stone, IAEA, INDC(NDS)-0833, 2021). A site's number counts its element's sites in the structure's order.", "Spin–orbit coupling is left out, which can move the gradients at and beside Ce. In our tests it moved some heavy elements' by next to nothing, and Bi's in Bi₂Se₃ by over half.", "The gradients are those of the magnetic state, whose order, uneven filling of the orbitals or slight distortion can give a site a gradient or an asymmetry that the structure's symmetry forbids. Where it makes a site's atoms differ, the largest is given. An NQR line leaves out the hyperfine field of that order, which would split it.", "The remaining notes are on the crystal's structure and ground state.", "In our tests on UO₂, CeO₂ and CeF₃, the gap in r²SCAN+U was about 1 to 3 eV too narrow (against the measured gaps in Chen and Kaltsoyannis, J. Phys. Chem. C 126, 11426, 2022; Lukens et al., Chemical Science, 2023; and Itoh et al., Journal of Luminescence, 2009).", "r²SCAN+U can choose the wrong magnetic order, or give one to a crystal that really has none."], "caution": "Some of these results are doubtful; see the notes after them.", "structure": {"cell": {"a": 9.283, "b": 12.752, "c": 10.605, "beta": 112.54}, "sites": [["K", "4e", 0, 0.3622, 0.25], ["Li", "4e", 0, 0.6893, 0.25], ["Ce", "4a", 0, 0, 0], ["Br", "4e", 0, 0.0995, 0.25], ["Br", "8f", 0.1287, 0.199, 0.6278], ["Br", "8f", 0.1806, 0.4309, 0.9381]], "relaxed_in": "r²SCAN+U (U = 1 eV on Ce)", "starting_structure": "a calculated one from the Alexandria database"}, "values": {"sites": {"K": {"Vzz_1e21_V_per_m2": 1.89, "asymmetry": 0.37, "isotope": "39K", "quadrupole_coupling_size_MHz": 2.76, "highest_NQR_line_MHz": 1.41}, "Li": {"Vzz_1e21_V_per_m2": 0.024, "asymmetry": 0.39, "isotope": "7Li", "quadrupole_coupling_size_MHz": 0.023, "highest_NQR_line_MHz": 0.012}, "Ce": {"Vzz_1e21_V_per_m2": null}, "Br1": {"Vzz_1e21_V_per_m2": 9.28, "asymmetry": 0.93, "Vzz_axis": "along c", "isotope": "79Br", "quadrupole_coupling_size_MHz": 69.3, "highest_NQR_line_MHz": 39.3}, "Br2": {"Vzz_1e21_V_per_m2": 6.74, "asymmetry": 0.39, "Vzz_axis": "at 39° to its shortest bond (to Li)", "isotope": "79Br", "quadrupole_coupling_size_MHz": 50.3, "highest_NQR_line_MHz": 25.8}, "Br3": {"Vzz_1e21_V_per_m2": 7.46, "asymmetry": 0.2, "Vzz_axis": "at 32° to its shortest bond (to Li)", "isotope": "79Br", "quadrupole_coupling_size_MHz": 55.7, "highest_NQR_line_MHz": 28.0}}}, "ground_state": {"method": "r²SCAN+U", "program": "dft", "energy_above_hull_meV_per_atom": 43, "magnetic_order": "antiferromagnetic", "kind_of_order_is_decided_in_this_method": false}, "notes_on_the_results": {"notes": ["In 10²¹ V/m², Vzz comes out as +5.16 (asymmetry 0.45) at Ce. That isn't given as a value, since the f shell may be partly filled, and this calculation can't be relied on for which of its orbitals are filled.", "By Löwdin's projections, Br1's p orbital along the axis of Vzz holds 1.73 electrons, and the two across it 1.86 each on average; Br2's p orbital along the axis of Vzz holds 1.80 electrons, and the two across it 1.89 each on average; Br3's p orbital along the axis of Vzz holds 1.79 electrons, and the two across it 1.90 each on average. These counts move charge from anions to cations, so they compare only between sites with like neighbours, and to about 0.03 electron. In our tests an imbalance of under 0.2 electron followed the gradient poorly.", "Where the asymmetry is near 1, Vzz's sign and axis say little.", "The remaining notes are on the crystal's structure and ground state.", "The magnetic order is undecided, since the lowest states are too close to rank with confidence.", "The electrons with a U may settle in several states, and this is the lowest that a search found in this cell."]}, "run_times": {"this_property": ["r²SCAN+U single point with electric field gradients (16 atoms, 84 k-points, spin-polarised): 95 s on 16 vCPUs (Intel Xeon).", "r²SCAN+U single point (16 atoms, 84 k-points, spin-polarised): 1.9 min on 16 vCPUs (Intel Xeon).", "Together these used 55 vCPU-minutes."]}}